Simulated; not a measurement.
{"formula": "SrPd2SiAs", "space_group": "I4mm", "property": "optical response and colour of a metal", "method": {"name": "r²SCAN", "program": "dft", "known_error": "In our tests on 21 metals, its reflectance near 633 nm missed the measured one by 4 percentage points in the median, but by 19 to 28 in copper, TiN and AuAl₂, and in an earlier test by 38 in VN."}, "notes": ["The spectrum is that of independent particles, without local fields or spin–orbit coupling. The free electrons' damping isn't calculated, but taken as 0.1 eV. The transitions between bands are smeared by 0.1 eV, and their lifetimes, which would smooth peaks and dips, are left out.", "A reflectance is a flat surface's at normal incidence, and the colour is that of its mirror reflection in daylight. They and ε are means over polarisations. The film is free-standing and has that mean ε, and the sunlight is AM1.5G. The sphere is far smaller than the wavelength, and a value for a range is a mean over photon energy. The dip is the lowest clear local minimum from 390 to 750 nm, and its place is only rough.", "The lowest plasmon is taken as the first energy at which ε₁ rises through zero with an ε₂ under 2, or under 5 if that zero is sharp. The strongest peak of energy loss can lie far higher. Over 8 eV ε₁ often grazes zero, so the plasmon can be many eV wide, and another zero could have counted. Its energy hasn't been tested against measurement."], "structure": {"cell": {"a": 4.317, "c": 10.198}, "sites": [["Sr", "2a", 0, 0, 0], ["Pd", "4b", 0, 0.5, 0.2457], ["Si", "2a", 0, 0, 0.6326], ["As", "2a", 0, 0, 0.3912]], "relaxed_in": "r²SCAN", "starting_structure": "a calculated one from the Open Quantum Materials Database"}, "values": {"unscreened_plasma_energy_of_free_electrons_eV": 4.59, "least_unscreened_plasma_energy_over_polarisations_eV": 3.98, "polarisation_of_plasmon_and_onset": "along c", "lowest_plasmon_eV": 13.96, "interband_onset_eV": null, "reflectance_percent": {"450 nm": 39, "550 nm": 41, "633 nm": 52, "650 nm": 51}, "permittivity_at_633_nm": {"ε1": -1.9, "ε2": 12}, "dip_in_reflectance": {"wavelength_nm": 510, "reflectance_percent": 35}, "interband_ε2": {"0.5 eV": 37, "0.75 eV": 19, "1 eV": 20, "1.25 eV": 16, "1.5 eV": 14, "2 eV": 11, "3 eV": 10, "5 eV": 5.8}, "plasmonic_quality_−ε1/ε2_at_633_nm": 0.16, "colour_CIELAB": {"L*": 72, "a*": 11, "b*": 5, "C*": 12}, "sunlight_absorbed_by_an_opaque_piece_percent": 48, "daylight_through_a_10_nm_film_percent": 46, "width_of_hyperbolic_range_eV": 0.0, "absorption_of_a_small_sphere_in_water_um2_per_um3": {"400 to 700 nm": 22, "700 to 1350 nm": 7.7}, "mean_interband_ε2_from_800_to_2500_nm": 20}, "ground_state": {"method": "r²SCAN", "program": "dft", "energy_above_hull_meV_per_atom": 87, "magnetic_order": "none"}, "notes_on_the_results": {"notes": ["The free electrons' plasma energy is 4.59 eV (4.0 across c and 5.6 along c). The plasmon is given for light polarised along c, where the crystal conducts best. That polarisation's ε₁ first rises through zero at 3.45 eV, but with an ε₂ of 5.4 that is too damped to count as a plasmon. The lowest zero that is sharp, or has little loss, is the plasmon at 13.96 eV.", "Up to 8 eV, the mean ε₂ of the transitions between bands has local peaks of 42 at 0.4 eV and 11 at 3.0 eV. For light polarised along c, the ε₂ of the transitions between bands is already over 1 at 0.3 eV, the lowest energy that is looked at, so no onset is given. A clear window, in which it stays under 1 just above the plasmon, is looked for only where the plasmon lies under 5 eV.", "At 633 nm, by axis, ε is 1.8 + 13i across c and −9.2 + 9.7i along c. Depending on the polarisation, it reflects 44% across c and 67% along c, a contrast of 22 points by the unrounded values.", "Between 0.5 and 5 eV, a small sphere of it in water absorbs with its most prominent peak at 2.25 eV, where its cross-section for each volume is 27 μm² per μm³ and ε is −4.3 + 7.0i for the polarisation that absorbs most. By 5 eV that cross-section has risen further, to 51. The sphere's plasmon needs ε₁ near −3.5 and a small ε₂.", "From 2.18 eV to 3.45 eV, ε₁ is negative for one polarisation and positive for another, and that is the widest of several such stretches. But to count as hyperbolic it has to be larger in size than ε₂ in both, and no such range is 0.05 eV wide. Within that stretch it comes nearest at 2.35 eV, where ε is 2.7 + 6.8i across c and −2.9 + 7.5i along c."]}, "run_times": {"this_property": ["r²SCAN single point with independent-particle optics (5 atoms, 600 k-points, 78 bands, k·p interpolation between the k-points): 2.2 min on 4 vCPUs (Intel Xeon)."]}}